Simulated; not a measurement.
{"formula": "SrMgP2O7", "space_group": "P2_1/c", "property": "infrared spectrum", "method": {"name": "r²SCAN, from the harmonic vibrations at Γ and the Born charges", "program": "dft", "known_error": "In our tests of r²SCAN on 200 measured infrared and Raman lines of 41 crystals, half of the frequencies were within 1.6% and nine in ten within 7%, soft ones worst, but no intensity was compared with a measurement."}, "notes": ["By symmetry, the optical modes are 33Ag + 33Bg, seen in Raman spectra alone; and 32Au + 31Bu, seen in infrared spectra alone.", "Only a few kinds of bond are examined in naming a mode's motion, so it may also stretch others.", "The lines are at their harmonic, transverse frequencies. Stability away from Γ wasn't calculated. Intensities are areas, averaged over directions and for a mole of the formula as it's written. A relative one has the largest as 100, and is null where symmetry forbids the line. Brackets give the direction of the field that is absorbed. Only the main shares of the kinetic energy are given.", "The remaining notes are on the crystal's structure and ground state.", "The gap in r²SCAN is typically 20 to 30% too narrow, by our tests."], "structure": {"cell": {"a": 5.312, "b": 8.291, "c": 13.748, "beta": 112.15}, "sites": [["Sr", "4e", 0.0077, 0.1609, 0.2213], ["Mg", "4e", 0.2854, 0.6493, 0.6089], ["P", "4e", 0.3355, 0.2, 0.02], ["P", "4e", 0.4218, 0.0352, 0.6672], ["O", "4e", 0.1081, 0.1892, 0.9123], ["O", "4e", 0.203, 0.0635, 0.7109], ["O", "4e", 0.2748, 0.0966, 0.1007], ["O", "4e", 0.312, 0.6165, 0.7642], ["O", "4e", 0.3239, 0.1143, 0.5526], ["O", "4e", 0.3797, 0.668, 0.4773], ["O", "4e", 0.4734, 0.6409, 0.1534]], "relaxed_in": "r²SCAN", "starting_structure": "a measured one from the Crystallography Open Database"}, "values": {"infrared_active_lines": 63, "strongest_line_cm-1": 1104, "its_intensity_km_per_mol": 1415, "total_intensity_km_per_mol": 6910, "highest_polar_longitudinal_frequency_cm-1": 1213, "lines": [{"frequency_cm-1": 64, "symmetry": "Ag", "relative_intensity": null, "raman_active": true, "kinetic_energy": "Sr 64%, O 22%"}, {"frequency_cm-1": 72, "symmetry": "Bg", "relative_intensity": null, "raman_active": true, "kinetic_energy": "Sr 47%, O 39%"}, {"frequency_cm-1": 88, "symmetry": "Ag", "relative_intensity": null, "raman_active": true, "kinetic_energy": "O 46%, Sr 37%"}, {"frequency_cm-1": 91, "symmetry": "Au (∥ b)", "relative_intensity": 0, "raman_active": false, "kinetic_energy": "Sr 45%, O 41%"}, {"frequency_cm-1": 96, "symmetry": "Bu (⊥ b)", "relative_intensity": 1, "raman_active": false, "kinetic_energy": "O 72%", "motion": "turns P₂O₇ groups"}, {"frequency_cm-1": 98, "symmetry": "Ag", "relative_intensity": null, "raman_active": true, "kinetic_energy": "Sr 53%, O 39%"}, {"frequency_cm-1": 99, "symmetry": "Au (∥ b)", "relative_intensity": 0, "raman_active": false, "kinetic_energy": "Sr 46%, O 38%"}, {"frequency_cm-1": 104, "symmetry": "Bg", "relative_intensity": null, "raman_active": true, "kinetic_energy": "Sr 56%, O 31%"}, {"frequency_cm-1": 111, "symmetry": "Au (∥ b)", "relative_intensity": 1, "raman_active": false, "kinetic_energy": "Sr 40%, O 39%"}, {"frequency_cm-1": 113, "symmetry": "Bu (⊥ b)", "relative_intensity": 0, "raman_active": false, "kinetic_energy": "O 59%, P 31%", "motion": "shifts P₂O₇ groups"}, {"frequency_cm-1": 118, "symmetry": "Bu (⊥ b)", "relative_intensity": 7, "raman_active": false, "kinetic_energy": "Sr 69%, O 21%"}, {"frequency_cm-1": 119, "symmetry": "Bg", "relative_intensity": null, "raman_active": true, "kinetic_energy": "O 62%, Sr 17%, Mg 15%"}, {"frequency_cm-1": 122, "symmetry": "Ag", "relative_intensity": null, "raman_active": true, "kinetic_energy": "Sr 49%, O 40%"}, {"frequency_cm-1": 123, "symmetry": "Au (∥ b)", "relative_intensity": 0, "raman_active": false, "kinetic_energy": "O 67%"}, {"frequency_cm-1": 129, "symmetry": "Bg", "relative_intensity": null, "raman_active": true, "kinetic_energy": "O 68%, P 22%", "motion": "turns P₂O₇ groups"}, {"frequency_cm-1": 129, "symmetry": "Ag", "relative_intensity": null, "raman_active": true, "kinetic_energy": "O 49%, P 23%, Sr 20%", "motion": "shifts P₂O₇ groups"}, {"frequency_cm-1": 135, "symmetry": "Bg", "relative_intensity": null, "raman_active": true, "kinetic_energy": "O 46%, Sr 34%"}, {"frequency_cm-1": 136, "symmetry": "Au (∥ b)", "relative_intensity": 2, "raman_active": false, "kinetic_energy": "Sr 84%"}, {"frequency_cm-1": 137, "symmetry": "Ag", "relative_intensity": null, "raman_active": true, "kinetic_energy": "O 69%, P 15%"}, {"frequency_cm-1": 153, "symmetry": "Ag", "relative_intensity": null, "raman_active": true, "kinetic_energy": "O 38%, Sr 33%"}, {"frequency_cm-1": 155, "symmetry": "Bu (⊥ b)", "relative_intensity": 6, "raman_active": false, "kinetic_energy": "O 49%, Sr 45%"}, {"frequency_cm-1": 156, "symmetry": "Au (∥ b)", "relative_intensity": 0, "raman_active": false, "kinetic_energy": "O 69%, P 20%"}, {"frequency_cm-1": 160, "symmetry": "Bg", "relative_intensity": null, "raman_active": true, "kinetic_energy": "O 51%, Sr 26%"}, {"frequency_cm-1": 166, "symmetry": "Bg", "relative_intensity": null, "raman_active": true, "kinetic_energy": "Sr 50%, O 37%"}, {"frequency_cm-1": 166, "symmetry": "Bu (⊥ b)", "relative_intensity": 2, "raman_active": false, "kinetic_energy": "Sr 66%, O 22%"}, {"frequency_cm-1": 169, "symmetry": "Ag", "relative_intensity": null, "raman_active": true, "kinetic_energy": "O 79%", "motion": "turns P₂O₇ groups"}, {"frequency_cm-1": 174, "symmetry": "Bu (⊥ b)", "relative_intensity": 6, "raman_active": false, "kinetic_energy": "O 65%, Sr 24%"}, {"frequency_cm-1": 177, "symmetry": "Bg", "relative_intensity": null, "raman_active": true, "kinetic_energy": "O 51%, P 31%"}, {"frequency_cm-1": 179, "symmetry": "Ag", "relative_intensity": null, "raman_active": true, "kinetic_energy": "O 66%, P 20%"}, {"frequency_cm-1": 184, "symmetry": "Au (∥ b)", "relative_intensity": 0, "raman_active": false, "kinetic_energy": "O 79%"}, {"frequency_cm-1": 185, "symmetry": "Bg", "relative_intensity": null, "raman_active": true, "kinetic_energy": "O 56%, Sr 28%"}, {"frequency_cm-1": 189, "symmetry": "Au (∥ b)", "relative_intensity": 0, "raman_active": false, "kinetic_energy": "O 63%, P 19%", "motion": "turns P₂O₇ groups"}, {"frequency_cm-1": 198, "symmetry": "Bu (⊥ b)", "relative_intensity": 2, "raman_active": false, "kinetic_energy": "O 71%"}, {"frequency_cm-1": 201, "symmetry": "Ag", "relative_intensity": null, "raman_active": true, "kinetic_energy": "O 63%, P 16%"}, {"frequency_cm-1": 208, "symmetry": "Au (∥ b)", "relative_intensity": 0, "raman_active": false, "kinetic_energy": "O 68%, P 27%", "motion": "shifts P₂O₇ groups"}, {"frequency_cm-1": 212, "symmetry": "Au (∥ b)", "relative_intensity": 4, "raman_active": false, "kinetic_energy": "O 71%"}, {"frequency_cm-1": 214, "symmetry": "Bu (⊥ b)", "relative_intensity": 0, "raman_active": false, "kinetic_energy": "O 70%, P 17%", "motion": "turns P₂O₇ groups"}, {"frequency_cm-1": 218, "symmetry": "Bg", "relative_intensity": null, "raman_active": true, "kinetic_energy": "O 60%, P 20%, Sr 16%"}, {"frequency_cm-1": 218, "symmetry": "Ag", "relative_intensity": null, "raman_active": true, "kinetic_energy": "O 74%"}, {"frequency_cm-1": 239, "symmetry": "Bg", "relative_intensity": null, "raman_active": true, "kinetic_energy": "O 82%"}, {"frequency_cm-1": 243, "symmetry": "Bu (⊥ b)", "relative_intensity": 1, "raman_active": false, "kinetic_energy": "O 86%", "motion": "bends P₂O₇ groups"}, {"frequency_cm-1": 265, "symmetry": "Au (∥ b)", "relative_intensity": 0, "raman_active": false, "kinetic_energy": "O 78%, P 15%"}, {"frequency_cm-1": 272, "symmetry": "Bu (⊥ b)", "relative_intensity": 0, "raman_active": false, "kinetic_energy": "O 87%", "motion": "bends P₂O₇ groups"}, {"frequency_cm-1": 283, "symmetry": "Ag", "relative_intensity": null, "raman_active": true, "kinetic_energy": "O 68%, Mg 16%", "motion": "bends P₂O₇ groups"}, {"frequency_cm-1": 288, "symmetry": "Bg", "relative_intensity": null, "raman_active": true, "kinetic_energy": "O 53%, Mg 28%, P 16%"}, {"frequency_cm-1": 298, "symmetry": "Bg", "relative_intensity": null, "raman_active": true, "kinetic_energy": "O 76%, Mg 20%"}, {"frequency_cm-1": 307, "symmetry": "Bu (⊥ b)", "relative_intensity": 13, "raman_active": false, "kinetic_energy": "O 48%, Mg 41%"}, {"frequency_cm-1": 310, "symmetry": "Ag", "relative_intensity": null, "raman_active": true, "kinetic_energy": "Mg 47%, O 46%"}, {"frequency_cm-1": 314, "symmetry": "Au (∥ b)", "relative_intensity": 1, "raman_active": false, "kinetic_energy": "O 58%, Mg 38%"}, {"frequency_cm-1": 319, "symmetry": "Ag", "relative_intensity": null, "raman_active": true, "kinetic_energy": "O 57%, Mg 35%"}, {"frequency_cm-1": 322, "symmetry": "Bu (⊥ b)", "relative_intensity": 9, "raman_active": false, "kinetic_energy": "Mg 50%, O 47%"}, {"frequency_cm-1": 325, "symmetry": "Bg", "relative_intensity": null, "raman_active": true, "kinetic_energy": "O 60%, Mg 38%"}, {"frequency_cm-1": 327, "symmetry": "Au (∥ b)", "relative_intensity": 5, "raman_active": false, "kinetic_energy": "O 59%, Mg 37%"}, {"frequency_cm-1": 337, "symmetry": "Ag", "relative_intensity": null, "raman_active": true, "kinetic_energy": "O 84%", "motion": "bends P₂O₇ groups"}, {"frequency_cm-1": 338, "symmetry": "Au (∥ b)", "relative_intensity": 0, "raman_active": false, "kinetic_energy": "O 91%", "motion": "bends P₂O₇ groups"}, {"frequency_cm-1": 349, "symmetry": "Ag", "relative_intensity": null, "raman_active": true, "kinetic_energy": "O 59%, Mg 32%"}, {"frequency_cm-1": 349, "symmetry": "Bg", "relative_intensity": null, "raman_active": true, "kinetic_energy": "O 61%, Mg 31%", "motion": "bends P₂O₇ groups"}, {"frequency_cm-1": 359, "symmetry": "Bu (⊥ b)", "relative_intensity": 5, "raman_active": false, "kinetic_energy": "Mg 57%, O 36%"}, {"frequency_cm-1": 370, "symmetry": "Au (∥ b)", "relative_intensity": 2, "raman_active": false, "kinetic_energy": "O 58%, Mg 36%", "motion": "bends P₂O₇ groups"}, {"frequency_cm-1": 371, "symmetry": "Bu (⊥ b)", "relative_intensity": 2, "raman_active": false, "kinetic_energy": "O 76%, P 15%", "motion": "bends P₂O₇ groups"}, {"frequency_cm-1": 375, "symmetry": "Bg", "relative_intensity": null, "raman_active": true, "kinetic_energy": "O 53%, Mg 33%", "motion": "bends P₂O₇ groups"}, {"frequency_cm-1": 380, "symmetry": "Au (∥ b)", "relative_intensity": 1, "raman_active": false, "kinetic_energy": "O 48%, Mg 40%", "motion": "bends P₂O₇ groups"}, {"frequency_cm-1": 388, "symmetry": "Ag", "relative_intensity": null, "raman_active": true, "kinetic_energy": "O 74%, Mg 21%", "motion": "bends P₂O₇ groups"}, {"frequency_cm-1": 388, "symmetry": "Bu (⊥ b)", "relative_intensity": 2, "raman_active": false, "kinetic_energy": "O 69%, Mg 20%", "motion": "bends P₂O₇ groups"}, {"frequency_cm-1": 393, "symmetry": "Bg", "relative_intensity": null, "raman_active": true, "kinetic_energy": "O 73%", "motion": "bends P₂O₇ groups"}, {"frequency_cm-1": 400, "symmetry": "Bu (⊥ b)", "relative_intensity": 0, "raman_active": false, "kinetic_energy": "O 63%, Mg 28%", "motion": "bends P₂O₇ groups"}, {"frequency_cm-1": 401, "symmetry": "Au (∥ b)", "relative_intensity": 17, "raman_active": false, "kinetic_energy": "Mg 52%, O 41%", "motion": "stretches Mg–O"}, {"frequency_cm-1": 409, "symmetry": "Bg", "relative_intensity": null, "raman_active": true, "kinetic_energy": "O 52%, Mg 41%", "motion": "stretches Mg–O"}, {"frequency_cm-1": 410, "symmetry": "Ag", "relative_intensity": null, "raman_active": true, "kinetic_energy": "Mg 50%, O 46%", "motion": "stretches Mg–O"}, {"frequency_cm-1": 431, "symmetry": "Au (∥ b)", "relative_intensity": 0, "raman_active": false, "kinetic_energy": "O 93%", "motion": "bends P₂O₇ groups"}, {"frequency_cm-1": 434, "symmetry": "Bu (⊥ b)", "relative_intensity": 4, "raman_active": false, "kinetic_energy": "O 90%", "motion": "bends P₂O₇ groups"}, {"frequency_cm-1": 442, "symmetry": "Ag", "relative_intensity": null, "raman_active": true, "kinetic_energy": "O 97%", "motion": "bends P₂O₇ groups"}, {"frequency_cm-1": 447, "symmetry": "Bg", "relative_intensity": null, "raman_active": true, "kinetic_energy": "O 90%", "motion": "bends P₂O₇ groups"}, {"frequency_cm-1": 497, "symmetry": "Bu (⊥ b)", "relative_intensity": 0, "raman_active": false, "kinetic_energy": "O 92%", "motion": "bends P₂O₇ groups"}, {"frequency_cm-1": 497, "symmetry": "Au (∥ b)", "relative_intensity": 12, "raman_active": false, "kinetic_energy": "O 90%", "motion": "bends P₂O₇ groups"}, {"frequency_cm-1": 497, "symmetry": "Bg", "relative_intensity": null, "raman_active": true, "kinetic_energy": "O 95%", "motion": "bends P₂O₇ groups"}, {"frequency_cm-1": 499, "symmetry": "Ag", "relative_intensity": null, "raman_active": true, "kinetic_energy": "O 89%", "motion": "bends P₂O₇ groups"}, {"frequency_cm-1": 523, "symmetry": "Bu (⊥ b)", "relative_intensity": 20, "raman_active": false, "kinetic_energy": "O 59%, P 38%", "motion": "bends P₂O₇ groups"}, {"frequency_cm-1": 533, "symmetry": "Bg", "relative_intensity": null, "raman_active": true, "kinetic_energy": "O 76%, P 23%", "motion": "bends P₂O₇ groups"}, {"frequency_cm-1": 538, "symmetry": "Au (∥ b)", "relative_intensity": 18, "raman_active": false, "kinetic_energy": "O 66%, P 32%", "motion": "bends P₂O₇ groups"}, {"frequency_cm-1": 541, "symmetry": "Ag", "relative_intensity": null, "raman_active": true, "kinetic_energy": "O 71%, P 25%", "motion": "bends P₂O₇ groups"}, {"frequency_cm-1": 542, "symmetry": "Au (∥ b)", "relative_intensity": 0, "raman_active": false, "kinetic_energy": "O 78%, P 20%", "motion": "bends P₂O₇ groups"}, {"frequency_cm-1": 550, "symmetry": "Ag", "relative_intensity": null, "raman_active": true, "kinetic_energy": "O 76%, P 24%", "motion": "bends P₂O₇ groups"}, {"frequency_cm-1": 551, "symmetry": "Bg", "relative_intensity": null, "raman_active": true, "kinetic_energy": "O 77%, P 21%", "motion": "bends P₂O₇ groups"}, {"frequency_cm-1": 551, "symmetry": "Au (∥ b)", "relative_intensity": 2, "raman_active": false, "kinetic_energy": "O 75%, P 24%", "motion": "bends P₂O₇ groups"}, {"frequency_cm-1": 551, "symmetry": "Bu (⊥ b)", "relative_intensity": 4, "raman_active": false, "kinetic_energy": "O 76%, P 20%", "motion": "bends P₂O₇ groups"}, {"frequency_cm-1": 553, "symmetry": "Bu (⊥ b)", "relative_intensity": 6, "raman_active": false, "kinetic_energy": "O 75%, P 25%", "motion": "bends P₂O₇ groups"}, {"frequency_cm-1": 558, "symmetry": "Ag", "relative_intensity": null, "raman_active": true, "kinetic_energy": "O 64%, P 30%", "motion": "bends P₂O₇ groups"}, {"frequency_cm-1": 581, "symmetry": "Bu (⊥ b)", "relative_intensity": 7, "raman_active": false, "kinetic_energy": "O 77%, P 21%", "motion": "bends P₂O₇ groups"}, {"frequency_cm-1": 583, "symmetry": "Bg", "relative_intensity": null, "raman_active": true, "kinetic_energy": "O 71%, P 26%", "motion": "bends P₂O₇ groups"}, {"frequency_cm-1": 588, "symmetry": "Ag", "relative_intensity": null, "raman_active": true, "kinetic_energy": "O 77%, P 21%", "motion": "bends P₂O₇ groups"}, {"frequency_cm-1": 588, "symmetry": "Au (∥ b)", "relative_intensity": 0, "raman_active": false, "kinetic_energy": "O 74%, P 22%", "motion": "bends P₂O₇ groups"}, {"frequency_cm-1": 593, "symmetry": "Bg", "relative_intensity": null, "raman_active": true, "kinetic_energy": "O 74%, P 21%", "motion": "bends P₂O₇ groups"}, {"frequency_cm-1": 623, "symmetry": "Ag", "relative_intensity": null, "raman_active": true, "kinetic_energy": "O 71%, P 24%", "motion": "bends P₂O₇ groups"}, {"frequency_cm-1": 631, "symmetry": "Au (∥ b)", "relative_intensity": 0, "raman_active": false, "kinetic_energy": "O 71%, P 24%", "motion": "bends P₂O₇ groups"}, {"frequency_cm-1": 639, "symmetry": "Bu (⊥ b)", "relative_intensity": 2, "raman_active": false, "kinetic_energy": "O 76%, P 18%", "motion": "bends P₂O₇ groups"}, {"frequency_cm-1": 643, "symmetry": "Bg", "relative_intensity": null, "raman_active": true, "kinetic_energy": "O 73%, P 19%", "motion": "bends P₂O₇ groups"}, {"frequency_cm-1": 736, "symmetry": "Bu (⊥ b)", "relative_intensity": 5, "raman_active": false, "kinetic_energy": "P 51%, O 49%", "motion": "stretches P–O symmetrically"}, {"frequency_cm-1": 738, "symmetry": "Au (∥ b)", "relative_intensity": 4, "raman_active": false, "kinetic_energy": "O 53%, P 47%", "motion": "stretches P–O symmetrically"}, {"frequency_cm-1": 759, "symmetry": "Bg", "relative_intensity": null, "raman_active": true, "kinetic_energy": "O 56%, P 44%", "motion": "stretches P–O symmetrically"}, {"frequency_cm-1": 761, "symmetry": "Ag", "relative_intensity": null, "raman_active": true, "kinetic_energy": "O 56%, P 44%", "motion": "stretches P–O symmetrically"}, {"frequency_cm-1": 944, "symmetry": "Bu (⊥ b)", "relative_intensity": 37, "raman_active": false, "kinetic_energy": "O 79%, P 21%", "motion": "stretches P–O"}, {"frequency_cm-1": 944, "symmetry": "Ag", "relative_intensity": null, "raman_active": true, "kinetic_energy": "O 77%, P 23%", "motion": "stretches P–O"}, {"frequency_cm-1": 960, "symmetry": "Au (∥ b)", "relative_intensity": 48, "raman_active": false, "kinetic_energy": "O 79%, P 21%", "motion": "stretches P–O"}, {"frequency_cm-1": 968, "symmetry": "Bg", "relative_intensity": null, "raman_active": true, "kinetic_energy": "O 75%, P 25%", "motion": "stretches P–O"}, {"frequency_cm-1": 1006, "symmetry": "Ag", "relative_intensity": null, "raman_active": true, "kinetic_energy": "O 96%", "motion": "stretches P–O"}, {"frequency_cm-1": 1008, "symmetry": "Bg", "relative_intensity": null, "raman_active": true, "kinetic_energy": "O 96%", "motion": "stretches P–O"}, {"frequency_cm-1": 1010, "symmetry": "Bu (⊥ b)", "relative_intensity": 6, "raman_active": false, "kinetic_energy": "O 97%", "motion": "stretches P–O"}, {"frequency_cm-1": 1013, "symmetry": "Au (∥ b)", "relative_intensity": 4, "raman_active": false, "kinetic_energy": "O 97%", "motion": "stretches P–O"}, {"frequency_cm-1": 1041, "symmetry": "Au (∥ b)", "relative_intensity": 3, "raman_active": false, "kinetic_energy": "O 76%, P 24%", "motion": "stretches P–O"}, {"frequency_cm-1": 1044, "symmetry": "Bu (⊥ b)", "relative_intensity": 16, "raman_active": false, "kinetic_energy": "O 79%, P 21%", "motion": "stretches P–O symmetrically"}, {"frequency_cm-1": 1060, "symmetry": "Bg", "relative_intensity": null, "raman_active": true, "kinetic_energy": "O 72%, P 28%", "motion": "stretches P–O"}, {"frequency_cm-1": 1063, "symmetry": "Ag", "relative_intensity": null, "raman_active": true, "kinetic_energy": "O 73%, P 27%", "motion": "stretches P–O"}, {"frequency_cm-1": 1076, "symmetry": "Ag", "relative_intensity": null, "raman_active": true, "kinetic_energy": "O 59%, P 41%", "motion": "stretches P–O antisymmetrically"}, {"frequency_cm-1": 1082, "symmetry": "Bg", "relative_intensity": null, "raman_active": true, "kinetic_energy": "O 61%, P 39%", "motion": "stretches P–O antisymmetrically"}, {"frequency_cm-1": 1093, "symmetry": "Bu (⊥ b)", "relative_intensity": 17, "raman_active": false, "kinetic_energy": "O 57%, P 43%", "motion": "stretches P–O antisymmetrically"}, {"frequency_cm-1": 1096, "symmetry": "Au (∥ b)", "relative_intensity": 13, "raman_active": false, "kinetic_energy": "O 60%, P 40%", "motion": "stretches P–O antisymmetrically"}, {"frequency_cm-1": 1098, "symmetry": "Bg", "relative_intensity": null, "raman_active": true, "kinetic_energy": "O 58%, P 41%", "motion": "stretches P–O antisymmetrically"}, {"frequency_cm-1": 1098, "symmetry": "Ag", "relative_intensity": null, "raman_active": true, "kinetic_energy": "O 59%, P 41%", "motion": "stretches P–O antisymmetrically"}, {"frequency_cm-1": 1103, "symmetry": "Au (∥ b)", "relative_intensity": 0, "raman_active": false, "kinetic_energy": "O 57%, P 43%", "motion": "stretches P–O antisymmetrically"}, {"frequency_cm-1": 1104, "symmetry": "Bu (⊥ b)", "relative_intensity": 100, "raman_active": false, "kinetic_energy": "O 57%, P 43%", "motion": "stretches P–O antisymmetrically"}, {"frequency_cm-1": 1119, "symmetry": "Ag", "relative_intensity": null, "raman_active": true, "kinetic_energy": "O 57%, P 43%", "motion": "stretches P–O antisymmetrically"}, {"frequency_cm-1": 1127, "symmetry": "Bu (⊥ b)", "relative_intensity": 34, "raman_active": false, "kinetic_energy": "O 57%, P 43%", "motion": "stretches P–O antisymmetrically"}, {"frequency_cm-1": 1128, "symmetry": "Bg", "relative_intensity": null, "raman_active": true, "kinetic_energy": "O 57%, P 43%", "motion": "stretches P–O antisymmetrically"}, {"frequency_cm-1": 1155, "symmetry": "Ag", "relative_intensity": null, "raman_active": true, "kinetic_energy": "O 59%, P 41%", "motion": "stretches P–O antisymmetrically"}, {"frequency_cm-1": 1156, "symmetry": "Au (∥ b)", "relative_intensity": 27, "raman_active": false, "kinetic_energy": "O 59%, P 41%", "motion": "stretches P–O antisymmetrically"}, {"frequency_cm-1": 1183, "symmetry": "Au (∥ b)", "relative_intensity": 6, "raman_active": false, "kinetic_energy": "O 57%, P 43%", "motion": "stretches P–O antisymmetrically"}, {"frequency_cm-1": 1190, "symmetry": "Bg", "relative_intensity": null, "raman_active": true, "kinetic_energy": "O 58%, P 42%", "motion": "stretches P–O antisymmetrically"}, {"frequency_cm-1": 1192, "symmetry": "Bu (⊥ b)", "relative_intensity": 2, "raman_active": false, "kinetic_energy": "O 59%, P 41%", "motion": "stretches P–O antisymmetrically"}]}, "ground_state": {"method": "r²SCAN", "program": "dft", "energy_above_hull_meV_per_atom": 0, "magnetic_order": "none"}, "notes_on_the_results": {"notes": ["The Born charges, as means over directions and each element's atoms, are 2.54 for Sr, 2.15 for Mg, 3.41 for P and −1.64 for O. A line's dipole needn't follow from the mean Born charges, since their principal values run from −3.11 to −0.87 for O."]}, "run_times": {"this_property": ["r²SCAN DFPT Γ-point phonons, permittivity and Born charges with their ground state (44 atoms, 24 k-points, further k-points of its own for the field's response): 2.5 min on 16 vCPUs (AMD EPYC)."]}}